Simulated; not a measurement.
{"pair": "Be–Au", "atomic_numbers": [4, 79], "series": ["Short-range repulsion between Be and another atom", "Short-range repulsion between Au and another atom"], "about": "The energy of two neutral atoms as they're pushed together, over that of the separate atoms in the same method. It sets how an ion scatters and slows in plasma etching, sputtering and implantation. Each value is that of the lowest electronic state found with the nuclei at rest. A real collision can be too fast to stay in that state, and can eject electrons, and in a solid the neighbours change the last few eV.", "method": "All-electron calculations in PySCF, spin-unrestricted, with scalar relativity (spin-free X2C), Gaussian nuclei, density fitting and no spin–orbit coupling. The basis is Dyall's uncontracted all-electron triple-zeta one, to which we added even-tempered diffuse functions, and d and f functions in its gaps. It has no counterpoise correction. Of the functionals, r²SCAN is the main one, and only ωB97M-V has a term for dispersion.", "search": "At each distance r²SCAN searched the spins and the numbers of filled σ, π, δ and φ orbitals, in the like double-zeta basis, with real orbitals and the symmetry C2v. It moved one electron at a time, tried the neighbouring distances' configurations and orbitals, and tried opposite spins on the two atoms. The other methods ranked up to twelve of its configurations within 2 eV of its lowest, in that basis. Its own lowest few and each of theirs were then run in the triple-zeta basis, where each method gives its lowest. They all start from r²SCAN's orbitals, so they can miss a state that it puts higher or lacks, as where Hartree–Fock would part the two spins further, or slide into another of the same symmetry. No solution's stability was tested, so one may be a saddle point, and too high. For each free atom, up to eight within 2 eV were run in every method. A d-block atom was also run from every high-spin filling of its s and d orbitals, and of their hybrids. Under about 100 eV, Hartree–Fock then made a like search of its own for the pair, and gives the lower of its two results. MP2 and CCSD(T) weren't run on that search's states.", "correlated_methods": "CCSD(T) is unrestricted MP2 in the triple-zeta basis, plus the difference between CCSD(T) and MP2 in the double-zeta one, without its highest empty orbitals. For the pair it's the lowest over the configurations that are lowest in r²SCAN, ωB97M-V or MP2. A run with an amplitude over 0.6 has broken down, and isn't counted, for the pair or for an atom. CCSD(T) also needs the same Hartree–Fock determinant in both bases. So under 100 eV it isn't given where a jump in the difference between their MP2 correlation energies suggests otherwise, as at about 0.2% of points. MP2 and CCSD(T) correlate the outer 13 of the 83 electrons, and are given only at distances where a gap still lies between those and the rest. In MP2 tests of four heavy pairs that freeze shallow shells, that raised the repulsion by up to 4% at 20 to 110 eV, and by up to 16% at a few eV.", "formulas": "ZBL, Kr–C and Molière aren't calculations of this pair. They're the general screened Coulomb formulas that simulators of sputtering and implantation use, with the last two on Firsov's screening length, as in SDTrimSP's manual (Mutzke et al., report IPP 2019-02).", "numerical_checks": "A sample of 89 pairs was searched again, about twice as widely. Atoms with open d shells are the hardest to search, and there is one such atom in 39 of those pairs, and two in 14. Of the sample's 1845 distances, the second search was over 0.05 eV lower at 5 (at worst by 0.08 eV, for Mg–La at 2.2 Å, or 4% of its energy of 2.11 eV), and the first at 4 (at worst by 0.12 eV, for Br–Zr at 2 Å, or 7.1% of its energy of -1.67 eV). At 24 test geometries of 12 pairs, a much finer grid, exact integrals on the same density, and dropping fewer nearly dependent functions each moved r²SCAN's repulsion by at most 0.004 eV, and at most 0.7%.", "lab_check": "This sort of pair hasn't been checked against measurements, which we have only for pairs of noble gases. Pairs of noble gases missed our check against 26 curves of 14 pairs, which were fitted to the scattering of fast beams between 1954 and 1974, and mostly come from one review (Leonas, Sov. Phys. Usp. 15, 266 (1973)). At the middles of those curves, from 0.4 to 78 eV, r²SCAN's closest approach is off by a mean 5.4% (the mark was 5%, the signed mean is +3.7% and the worst 13%), CCSD(T)'s by 5.4% and the ZBL formula's by 9.7%. In its changes between pairs, of a mean 0.61 Å, r²SCAN is off by 21% (the mark was a third), with the right sign in 219 of the 222 over 0.1 Å.", "free_atoms_in_r²SCAN": {"Be": {"spin": 0, "highest_filled_level_eV": -5.75}, "Au": {"spin": 1, "highest_filled_level_eV": -6.33}}, "energies_eV": [{"distance_Å": 0.15, "r²SCAN": 9145.3, "LDA": 9141.9, "PBE0": 9144.1, "ωB97M-V": 9144.9, "Hartree–Fock": 9142.3, "MP2": 9143.1, "CCSD(T)": 9143.3, "ZBL": 10221.4, "Kr–C": 9518.3, "Molière": 9150.9}, {"distance_Å": 0.2, "r²SCAN": 5057.3, "LDA": 5055.1, "PBE0": 5056.9, "ωB97M-V": 5057.5, "Hartree–Fock": 5054.5, "MP2": 5055.4, "CCSD(T)": 5055.7, "ZBL": 5833.6, "Kr–C": 5397.5, "Molière": 5255.0}, {"distance_Å": 0.25, "r²SCAN": 3108.7, "LDA": 3106.2, "PBE0": 3108.7, "ωB97M-V": 3109.6, "Hartree–Fock": 3107.8, "MP2": 3108.8, "CCSD(T)": 3109.0, "ZBL": 3618.2, "Kr–C": 3341.6, "Molière": 3332.4}, {"distance_Å": 0.3, "r²SCAN": 2047.6, "LDA": 2044.3, "PBE0": 2047.8, "ωB97M-V": 2048.6, "Hartree–Fock": 2048.7, "MP2": 2049.7, "CCSD(T)": 2049.8, "ZBL": 2373.8, "Kr–C": 2189.7, "Molière": 2257.4}, {"distance_Å": 0.35, "r²SCAN": 1398.2, "LDA": 1395.1, "PBE0": 1398.6, "ωB97M-V": 1399.2, "Hartree–Fock": 1400.4, "MP2": 1401.0, "CCSD(T)": 1401.1, "ZBL": 1623.5, "Kr–C": 1493.9, "Molière": 1600.6}, {"distance_Å": 0.4, "r²SCAN": 978.3, "LDA": 975.6, "PBE0": 978.7, "ωB97M-V": 979.2, "Hartree–Fock": 980.2, "MP2": 980.9, "CCSD(T)": 980.9, "ZBL": 1147.0, "Kr–C": 1051.0, "Molière": 1172.1}, {"distance_Å": 0.45, "r²SCAN": 701.3, "LDA": 698.8, "PBE0": 701.8, "ωB97M-V": 702.1, "Hartree–Fock": 703.0, "MP2": 703.6, "CCSD(T)": 703.7, "ZBL": 831.9, "Kr–C": 757.9, "Molière": 878.6}, {"distance_Å": 0.5, "r²SCAN": 514.9, "LDA": 512.4, "PBE0": 515.3, "ωB97M-V": 515.6, "Hartree–Fock": 516.5, "MP2": 517.1, "CCSD(T)": 517.2, "ZBL": 616.6, "Kr–C": 557.7, "Molière": 670.1}, {"distance_Å": 0.6, "r²SCAN": 294.2, "LDA": 291.7, "PBE0": 294.5, "ωB97M-V": 294.9, "Hartree–Fock": 296.0, "MP2": 296.6, "CCSD(T)": 296.6, "ZBL": 356.4, "Kr–C": 317.3, "Molière": 404.2}, {"distance_Å": 0.7, "r²SCAN": 176.6, "LDA": 174.1, "PBE0": 176.9, "ωB97M-V": 177.3, "Hartree–Fock": 178.8, "MP2": 179.0, "CCSD(T)": 179.0, "ZBL": 217.0, "Kr–C": 190.1, "Molière": 252.1}, {"distance_Å": 0.8, "r²SCAN": 108.3, "LDA": 106.2, "PBE0": 108.6, "ωB97M-V": 109.0, "Hartree–Fock": 110.8, "MP2": 110.0, "CCSD(T)": 110.3, "ZBL": 137.3, "Kr–C": 118.4, "Molière": 160.9}, {"distance_Å": 0.9, "r²SCAN": 65.9, "LDA": 64.22, "PBE0": 66.2, "ωB97M-V": 66.56, "Hartree–Fock": 68.03, "MP2": 66.96, "CCSD(T)": 67.4, "ZBL": 89.52, "Kr–C": 75.93, "Molière": 104.3}, {"distance_Å": 1.0, "r²SCAN": 40.06, "LDA": 38.74, "PBE0": 40.42, "ωB97M-V": 40.78, "Hartree–Fock": 42.0, "MP2": 40.83, "CCSD(T)": 41.28, "ZBL": 59.77, "Kr–C": 49.82, "Molière": 68.55}, {"distance_Å": 1.1, "r²SCAN": 24.21, "LDA": 23.15, "PBE0": 24.63, "ωB97M-V": 25.0, "Hartree–Fock": 26.15, "MP2": 24.82, "CCSD(T)": 25.3, "ZBL": 40.72, "Kr–C": 33.26, "Molière": 45.5}, {"distance_Å": 1.2, "r²SCAN": 14.28, "LDA": 13.39, "PBE0": 14.75, "ωB97M-V": 15.15, "Hartree–Fock": 16.28, "MP2": 14.8, "CCSD(T)": 15.3, "ZBL": 28.23, "Kr–C": 22.51, "Molière": 30.45}, {"distance_Å": 1.3, "r²SCAN": 7.918, "LDA": 7.152, "PBE0": 8.42, "ωB97M-V": 8.847, "Hartree–Fock": 9.992, "MP2": 8.369, "CCSD(T)": 8.905, "ZBL": 19.88, "Kr–C": 15.39, "Molière": 20.52}, {"distance_Å": 1.4, "r²SCAN": 3.781, "LDA": 3.116, "PBE0": 4.309, "ωB97M-V": 4.758, "Hartree–Fock": 5.899, "MP2": 4.184, "CCSD(T)": 4.741, "ZBL": 14.21, "Kr–C": 10.62, "Molière": 13.91}, {"distance_Å": 1.5, "r²SCAN": 1.085, "LDA": 0.503, "PBE0": 1.626, "ωB97M-V": 2.092, "Hartree–Fock": 3.204, "MP2": 1.454, "CCSD(T)": 2.022, "ZBL": 10.29, "Kr–C": 7.376, "Molière": 9.48}, {"distance_Å": 1.6, "r²SCAN": -0.651, "LDA": -1.164, "PBE0": -0.107, "ωB97M-V": 0.368, "Hartree–Fock": 1.43, "MP2": -0.303, "CCSD(T)": 0.262, "ZBL": 7.538, "Kr–C": 5.152, "Molière": 6.489}, {"distance_Å": 1.8, "r²SCAN": -2.379, "LDA": -2.778, "PBE0": -1.847, "ωB97M-V": -1.375, "Hartree–Fock": -0.458, "MP2": -2.039, "CCSD(T)": -1.513, "ZBL": 4.184, "Kr–C": 2.549, "Molière": 3.074}], "closest_approach": {"about": "The turning point of a head-on collision with that energy in the centre-of-mass frame, by interpolating each method's energies.", "values": [{"energy_eV": 1, "distance_Å": {"r²SCAN": 1.504, "LDA": 1.477, "PBE0": 1.531, "ωB97M-V": 1.558, "Hartree–Fock": 1.63, "MP2": 1.522, "CCSD(T)": 1.552, "ZBL": 2.346, "Kr–C": 2.072, "Molière": 2.107}, "formulas'_errors_in_%_of_r²SCAN's_distance": {"ZBL": 56.0, "Kr–C": 37.8, "Molière": 40.1}, "of_the_methods_but_Hartree–Fock": {"spread_in_%_of_r²SCAN's_distance": 5.4, "against_ZBL": "all stop the atoms closer together"}}, {"energy_eV": 3, "distance_Å": {"r²SCAN": 1.425, "LDA": 1.404, "PBE0": 1.443, "ωB97M-V": 1.461, "Hartree–Fock": 1.51, "MP2": 1.438, "CCSD(T)": 1.459, "ZBL": 1.919, "Kr–C": 1.753, "Molière": 1.807}, "formulas'_errors_in_%_of_r²SCAN's_distance": {"ZBL": 34.7, "Kr–C": 23.1, "Molière": 26.8}, "of_the_methods_but_Hartree–Fock": {"spread_in_%_of_r²SCAN's_distance": 4.0, "against_ZBL": "all stop the atoms closer together"}}, {"energy_eV": 10, "distance_Å": {"r²SCAN": 1.262, "LDA": 1.249, "PBE0": 1.271, "ωB97M-V": 1.278, "Hartree–Fock": 1.3, "MP2": 1.27, "CCSD(T)": 1.28, "ZBL": 1.509, "Kr–C": 1.416, "Molière": 1.486}, "formulas'_errors_in_%_of_r²SCAN's_distance": {"ZBL": 19.5, "Kr–C": 12.2, "Molière": 17.7}, "of_the_methods_but_Hartree–Fock": {"spread_in_%_of_r²SCAN's_distance": 2.4, "against_ZBL": "all stop the atoms closer together"}}, {"energy_eV": 30, "distance_Å": {"r²SCAN": 1.058, "LDA": 1.05, "PBE0": 1.06, "ωB97M-V": 1.063, "Hartree–Fock": 1.071, "MP2": 1.062, "CCSD(T)": 1.065, "ZBL": 1.183, "Kr–C": 1.126, "Molière": 1.204}, "formulas'_errors_in_%_of_r²SCAN's_distance": {"ZBL": 11.8, "Kr–C": 6.5, "Molière": 13.8}, "of_the_methods_but_Hartree–Fock": {"spread_in_%_of_r²SCAN's_distance": 1.4, "against_ZBL": "all stop the atoms closer together"}}, {"energy_eV": 100, "distance_Å": {"r²SCAN": 0.816, "LDA": 0.812, "PBE0": 0.817, "ωB97M-V": 0.818, "Hartree–Fock": 0.821, "MP2": 0.819, "CCSD(T)": 0.82, "ZBL": 0.874, "Kr–C": 0.837, "Molière": 0.91}, "formulas'_errors_in_%_of_r²SCAN's_distance": {"ZBL": 7.0, "Kr–C": 2.6, "Molière": 11.5}, "of_the_methods_but_Hartree–Fock": {"spread_in_%_of_r²SCAN's_distance": 1.0, "against_ZBL": "all stop the atoms closer together"}}, {"energy_eV": 300, "distance_Å": {"r²SCAN": 0.596, "LDA": 0.595, "PBE0": 0.597, "ωB97M-V": 0.597, "Hartree–Fock": 0.597, "MP2": 0.598, "CCSD(T)": 0.598, "ZBL": 0.634, "Kr–C": 0.611, "Molière": 0.663}, "formulas'_errors_in_%_of_r²SCAN's_distance": {"ZBL": 6.3, "Kr–C": 2.4, "Molière": 11.1}, "of_the_methods_but_Hartree–Fock": {"spread_in_%_of_r²SCAN's_distance": 0.5, "against_ZBL": "all stop the atoms closer together"}}, {"energy_eV": 1000, "distance_Å": {"r²SCAN": 0.3968, "LDA": 0.3964, "PBE0": 0.3969, "ωB97M-V": 0.3969, "Hartree–Fock": 0.3971, "MP2": 0.3972, "CCSD(T)": 0.3972, "ZBL": 0.4209, "Kr–C": 0.4074, "Molière": 0.4271}, "formulas'_errors_in_%_of_r²SCAN's_distance": {"ZBL": 6.1, "Kr–C": 2.7, "Molière": 7.6}, "of_the_methods_but_Hartree–Fock": {"spread_in_%_of_r²SCAN's_distance": 0.2, "against_ZBL": "all stop the atoms closer together"}}, {"energy_eV": 3000, "distance_Å": {"r²SCAN": 0.254, "LDA": 0.2539, "PBE0": 0.254, "ωB97M-V": 0.254, "Hartree–Fock": 0.254, "MP2": 0.254, "CCSD(T)": 0.254, "ZBL": 0.2715, "Kr–C": 0.2622, "Molière": 0.2628}, "formulas'_errors_in_%_of_r²SCAN's_distance": {"ZBL": 6.9, "Kr–C": 3.2, "Molière": 3.5}, "of_the_methods_but_Hartree–Fock": {"spread_in_%_of_r²SCAN's_distance": 0.1, "against_ZBL": "all stop the atoms closer together"}}]}, "momentum_transfer_cross_section": {"about": "The classical scattering integral of 1 − cos θ over the impact area, at that energy in the centre-of-mass frame, by our own quadrature. A calculated curve counts only where it's positive, so the pair's attraction is left out. The nuclear stopping is the energy that the moving atom loses to one at rest, integrated over the impact area, and so is that area times half its loss in a head-on collision. It's for the elements' mean masses, and leaves out electronic stopping.", "values": [{"energy_eV": 100, "area_Å²": {"r²SCAN": 2.5, "LDA": 2.48, "PBE0": 2.51, "ωB97M-V": 2.51, "Hartree–Fock": 2.53, "MP2": 2.52, "CCSD(T)": 2.53, "ZBL": 2.91, "Kr–C": 2.67, "Molière": 3.12}, "formulas'_errors_in_%_of_r²SCAN's_area": {"ZBL": 16.1, "Kr–C": 6.5, "Molière": 24.6}, "nuclear_stopping": {"Be on Au": {"energy_in_the_laboratory_eV": 105, "eV_Å²": {"r²SCAN": 21.9, "ZBL": 25.4}}, "Au on Be": {"energy_in_the_laboratory_eV": 2286, "eV_Å²": {"r²SCAN": 479.0, "ZBL": 556.0}}}}, {"energy_eV": 300, "area_Å²": {"r²SCAN": 1.42, "LDA": 1.41, "PBE0": 1.42, "ωB97M-V": 1.42, "Hartree–Fock": 1.43, "MP2": 1.43, "CCSD(T)": 1.43, "ZBL": 1.59, "Kr–C": 1.47, "Molière": 1.75}, "formulas'_errors_in_%_of_r²SCAN's_area": {"ZBL": 12.0, "Kr–C": 3.7, "Molière": 23.0}, "nuclear_stopping": {"Be on Au": {"energy_in_the_laboratory_eV": 314, "eV_Å²": {"r²SCAN": 37.2, "ZBL": 41.7}}, "Au on Be": {"energy_in_the_laboratory_eV": 6857, "eV_Å²": {"r²SCAN": 814.0, "ZBL": 912.0}}}}, {"energy_eV": 1000, "area_Å²": {"r²SCAN": 0.657, "LDA": 0.656, "PBE0": 0.658, "ωB97M-V": 0.658, "Hartree–Fock": 0.658, "MP2": 0.659, "CCSD(T)": 0.659, "ZBL": 0.738, "Kr–C": 0.69, "Molière": 0.788}, "formulas'_errors_in_%_of_r²SCAN's_area": {"ZBL": 12.3, "Kr–C": 4.9, "Molière": 19.8}, "nuclear_stopping": {"Be on Au": {"energy_in_the_laboratory_eV": 1046, "eV_Å²": {"r²SCAN": 57.5, "ZBL": 64.6}}, "Au on Be": {"energy_in_the_laboratory_eV": 22856, "eV_Å²": {"r²SCAN": 1260.0, "ZBL": 1410.0}}}}, {"energy_eV": 3000, "area_Å²": {"r²SCAN": 0.29, "LDA": 0.29, "PBE0": 0.29, "ωB97M-V": 0.29, "Hartree–Fock": 0.29, "MP2": 0.291, "CCSD(T)": 0.291, "ZBL": 0.327, "Kr–C": 0.306, "Molière": 0.323}, "formulas'_errors_in_%_of_r²SCAN's_area": {"ZBL": 12.8, "Kr–C": 5.5, "Molière": 11.2}, "nuclear_stopping": {"Be on Au": {"energy_in_the_laboratory_eV": 3137, "eV_Å²": {"r²SCAN": 76.2, "ZBL": 85.9}}, "Au on Be": {"energy_in_the_laboratory_eV": 68567, "eV_Å²": {"r²SCAN": 1670.0, "ZBL": 1880.0}}}}]}, "electronic_states": {"about": "In r²SCAN. The screening is the energy as a share of the bare nuclei's repulsion. The spin is the excess of electrons with one spin over those with the other, or 2S. Where S² is well over S(S + 1), the determinant mixes several spin states, and its spin needn't be the true ground state's. Other methods' spins are given where their lowest configuration's differs. A dipole is positive if the second atom's end is. The next configuration's energy is over the lowest's, and is given only where one that was run lies within 1 eV. It has to differ in its numbers of σ, π, δ or φ electrons, or of doubly filled orbitals.", "values": [{"distance_Å": 0.15, "screening": 0.301, "electrons": "29 σ, 34 π, 16 δ, 4 φ", "spin": 3, "S²": 3.75, "highest_filled_level_eV": -5.14, "dipole_D": 0.26, "next_configuration_eV": 0.55, "starts_tried": 10}, {"distance_Å": 0.2, "screening": 0.222, "electrons": "29 σ, 34 π, 16 δ, 4 φ", "spin": 3, "S²": 3.75, "highest_filled_level_eV": -5.08, "dipole_D": 0.25, "next_configuration_eV": 0.41, "starts_tried": 10}, {"distance_Å": 0.25, "screening": 0.171, "electrons": "29 σ, 34 π, 16 δ, 4 φ", "spin": 3, "S²": 3.75, "highest_filled_level_eV": -5.02, "dipole_D": 0.16, "spin_in_other_methods": {"LDA": 1, "ωB97M-V": 1}, "next_configuration_eV": 0.31, "starts_tried": 10}, {"distance_Å": 0.3, "screening": 0.135, "electrons": "30 σ, 33 π, 16 δ, 4 φ", "spin": 1, "S²": 0.76, "highest_filled_level_eV": -4.52, "dipole_D": -1.66, "spin_in_other_methods": {"Hartree–Fock": 3}, "next_configuration_eV": 0.03, "starts_tried": 9}, {"distance_Å": 0.35, "screening": 0.108, "electrons": "30 σ, 33 π, 16 δ, 4 φ", "spin": 1, "S²": 0.76, "highest_filled_level_eV": -4.25, "dipole_D": -1.84, "next_configuration_eV": 0.51, "starts_tried": 9}, {"distance_Å": 0.4, "screening": 0.086, "electrons": "30 σ, 33 π, 16 δ, 4 φ", "spin": 1, "S²": 0.76, "highest_filled_level_eV": -4.08, "dipole_D": -1.77, "next_configuration_eV": 0.84, "starts_tried": 9}, {"distance_Å": 0.45, "screening": 0.0694, "electrons": "30 σ, 33 π, 16 δ, 4 φ", "spin": 1, "S²": 0.76, "highest_filled_level_eV": -4.0, "dipole_D": -1.66, "starts_tried": 10}, {"distance_Å": 0.5, "screening": 0.0566, "electrons": "30 σ, 33 π, 16 δ, 4 φ", "spin": 1, "S²": 0.76, "highest_filled_level_eV": -3.98, "dipole_D": -1.59, "starts_tried": 9}, {"distance_Å": 0.6, "screening": 0.0388, "electrons": "30 σ, 33 π, 16 δ, 4 φ", "spin": 1, "S²": 0.76, "highest_filled_level_eV": -4.0, "dipole_D": -1.74, "starts_tried": 10}, {"distance_Å": 0.7, "screening": 0.0272, "electrons": "30 σ, 33 π, 16 δ, 4 φ", "spin": 1, "S²": 0.76, "highest_filled_level_eV": -3.99, "dipole_D": -2.55, "next_configuration_eV": 0.92, "starts_tried": 11}, {"distance_Å": 0.8, "screening": 0.019, "electrons": "31 σ, 32 π, 16 δ, 4 φ", "spin": 1, "S²": 0.75, "highest_filled_level_eV": -3.64, "dipole_D": -1.67, "next_configuration_eV": 0.36, "starts_tried": 9}, {"distance_Å": 0.9, "screening": 0.013, "electrons": "31 σ, 32 π, 16 δ, 4 φ", "spin": 1, "S²": 0.75, "highest_filled_level_eV": -4.04, "dipole_D": -0.99, "starts_tried": 9}, {"distance_Å": 1.0, "screening": 0.0088, "electrons": "31 σ, 32 π, 16 δ, 4 φ", "spin": 1, "S²": 0.76, "highest_filled_level_eV": -4.03, "dipole_D": -0.11, "starts_tried": 6}, {"distance_Å": 1.1, "screening": 0.00585, "electrons": "31 σ, 32 π, 16 δ, 4 φ", "spin": 1, "S²": 0.76, "highest_filled_level_eV": -4.08, "dipole_D": 0.34, "starts_tried": 6}, {"distance_Å": 1.2, "screening": 0.00377, "electrons": "31 σ, 32 π, 16 δ, 4 φ", "spin": 1, "S²": 0.76, "highest_filled_level_eV": -4.16, "dipole_D": 0.59, "starts_tried": 6}, {"distance_Å": 1.3, "screening": 0.00226, "electrons": "31 σ, 32 π, 16 δ, 4 φ", "spin": 1, "S²": 0.76, "highest_filled_level_eV": -4.25, "dipole_D": 0.71, "starts_tried": 6}, {"distance_Å": 1.4, "screening": 0.00116, "electrons": "31 σ, 32 π, 16 δ, 4 φ", "spin": 1, "S²": 0.76, "highest_filled_level_eV": -4.35, "dipole_D": 0.75, "starts_tried": 6}, {"distance_Å": 1.5, "screening": 0.000358, "electrons": "31 σ, 32 π, 16 δ, 4 φ", "spin": 1, "S²": 0.76, "highest_filled_level_eV": -4.45, "dipole_D": 0.73, "starts_tried": 6}, {"distance_Å": 1.6, "screening": -0.000229, "electrons": "31 σ, 32 π, 16 δ, 4 φ", "spin": 1, "S²": 0.76, "highest_filled_level_eV": -4.55, "dipole_D": 0.68, "starts_tried": 6}, {"distance_Å": 1.8, "screening": -0.000941, "electrons": "31 σ, 32 π, 16 δ, 4 φ", "spin": 1, "S²": 0.76, "highest_filled_level_eV": -4.76, "dipole_D": 0.46, "starts_tried": 6}]}, "convergence_with_the_basis": [{"distance_Å": 0.25, "r²SCAN_eV": {"double_zeta": 3123.2, "triple_zeta": 3108.7, "quadruple_zeta": 3107.0}, "triple_over_quadruple_in_%": 0.1}, {"distance_Å": 0.6, "r²SCAN_eV": {"double_zeta": 297.6, "triple_zeta": 294.2, "quadruple_zeta": 293.8}, "triple_over_quadruple_in_%": 0.1}, {"distance_Å": 1.1, "r²SCAN_eV": {"double_zeta": 24.87, "triple_zeta": 24.21, "quadruple_zeta": 24.14}, "triple_over_quadruple_in_%": 0.3}, {"distance_Å": 1.4, "r²SCAN_eV": {"double_zeta": 4.085, "triple_zeta": 3.781, "quadruple_zeta": 3.751}, "triple_over_quadruple_in_%": 0.8}], "against_VASP": {"about": "How close VASP's PAW files can come. These are other runs than those above: r²SCAN without spin and with Fermi smearing of 0.3 eV, for the pair and its atoms, so that both codes treat spin and occupations alike. The values are free energies. VASP had its PBE-made files, a cubic box of 11 Å and the stated cutoff. Its error is against PySCF with all electrons, and includes those of its frozen cores, its overlapping spheres, its cutoff and its box, and that of PySCF's basis. The box's reached 3.5% in tests with Cs, at 3 eV. VASP's error is given as a percentage only where the all-electron repulsion is over 3 eV. A null is a run that didn't converge or finish, as VASP's may not where its spheres overlap far.", "values": [{"distance_Å": 0.7, "all_electrons_eV": 176.5, "VASP_eV": {"Be and Au at 400 eV": 97.04, "Be_sv and Au at 400 eV": 130.7, "Be_sv_GW and Au_sv_GW at 900 eV": 193.0}, "error_in_%": {"Be and Au at 400 eV": -45.0, "Be_sv and Au at 400 eV": -26.0, "Be_sv_GW and Au_sv_GW at 900 eV": 9.3}}, {"distance_Å": 0.8, "all_electrons_eV": 108.3, "VASP_eV": {"Be and Au at 400 eV": 66.15, "Be_sv and Au at 400 eV": 81.08, "Be_sv_GW and Au_sv_GW at 900 eV": 119.5}, "error_in_%": {"Be and Au at 400 eV": -38.9, "Be_sv and Au at 400 eV": -25.1, "Be_sv_GW and Au_sv_GW at 900 eV": 10.4}}, {"distance_Å": 0.9, "all_electrons_eV": 66.02, "VASP_eV": {"Be and Au at 400 eV": 45.57, "Be_sv and Au at 400 eV": 51.31, "Be_sv_GW and Au_sv_GW at 900 eV": 73.85}, "error_in_%": {"Be and Au at 400 eV": -31.0, "Be_sv and Au at 400 eV": -22.3, "Be_sv_GW and Au_sv_GW at 900 eV": 11.9}}, {"distance_Å": 1.0, "all_electrons_eV": 40.2, "VASP_eV": {"Be and Au at 400 eV": 31.11, "Be_sv and Au at 400 eV": 32.29, "Be_sv_GW and Au_sv_GW at 900 eV": 44.22}, "error_in_%": {"Be and Au at 400 eV": -22.6, "Be_sv and Au at 400 eV": -19.7, "Be_sv_GW and Au_sv_GW at 900 eV": 10.0}}, {"distance_Å": 1.1, "all_electrons_eV": 24.37, "VASP_eV": {"Be and Au at 400 eV": 20.76, "Be_sv and Au at 400 eV": 20.63, "Be_sv_GW and Au_sv_GW at 900 eV": 25.85}, "error_in_%": {"Be and Au at 400 eV": -14.8, "Be_sv and Au at 400 eV": -15.3, "Be_sv_GW and Au_sv_GW at 900 eV": 6.1}}, {"distance_Å": 1.2, "all_electrons_eV": 14.46, "VASP_eV": {"Be and Au at 400 eV": 13.28, "Be_sv and Au at 400 eV": 13.26, "Be_sv_GW and Au_sv_GW at 900 eV": 15.01}, "error_in_%": {"Be and Au at 400 eV": -8.2, "Be_sv and Au at 400 eV": -8.3, "Be_sv_GW and Au_sv_GW at 900 eV": 3.8}}, {"distance_Å": 1.3, "all_electrons_eV": 8.12, "VASP_eV": {"Be and Au at 400 eV": 7.857, "Be_sv and Au at 400 eV": 8.146, "Be_sv_GW and Au_sv_GW at 900 eV": 8.413}, "error_in_%": {"Be and Au at 400 eV": -3.2, "Be_sv and Au at 400 eV": 0.3, "Be_sv_GW and Au_sv_GW at 900 eV": 3.6}}, {"distance_Å": 1.4, "all_electrons_eV": 4.003, "VASP_eV": {"Be and Au at 400 eV": 4.006, "Be_sv and Au at 400 eV": 4.379, "Be_sv_GW and Au_sv_GW at 900 eV": 4.177}, "error_in_%": {"Be and Au at 400 eV": 0.1, "Be_sv and Au at 400 eV": 9.4, "Be_sv_GW and Au_sv_GW at 900 eV": 4.3}}, {"distance_Å": 1.5, "all_electrons_eV": 1.324, "VASP_eV": {"Be and Au at 400 eV": 1.366, "Be_sv and Au at 400 eV": 1.639, "Be_sv_GW and Au_sv_GW at 900 eV": 1.42}}, {"distance_Å": 1.6, "all_electrons_eV": -0.399, "VASP_eV": {"Be and Au at 400 eV": -0.371, "Be_sv and Au at 400 eV": -0.22, "Be_sv_GW and Au_sv_GW at 900 eV": -0.344}}, {"distance_Å": 1.8, "all_electrons_eV": -2.105, "VASP_eV": {"Be and Au at 400 eV": -2.099, "Be_sv and Au at 400 eV": -2.069, "Be_sv_GW and Au_sv_GW at 900 eV": -2.072}}]}, "run_times": ["a free atom's levels in PySCF, in r²SCAN and then Hartree–Fock, to choose its frozen core, 2 runs (1 atoms): 2 to 28 s each on 16 vCPUs (AMD EPYC).", "all-electron runs of a free atom in PySCF: a search of its configurations in r²SCAN, and then LDA, PBE0, ωB97M-V, Hartree–Fock, MP2 and CCSD(T), 2 runs (1 atoms): 6 to 216 s each on 16 vCPUs (AMD EPYC, Intel Xeon).", "all-electron runs of the pair at each distance in PySCF: a search of its configurations in r²SCAN, and then LDA, PBE0, ωB97M-V, Hartree–Fock, MP2 and CCSD(T) (2 atoms): 1,664 s on 32 vCPUs (AMD EPYC).", "a search of the pair's configurations, in all-electron Hartree–Fock in PySCF (2 atoms): 532 s on 16 vCPUs (AMD EPYC).", "all-electron runs of a free atom in PySCF, from each high-spin filling of its s and d orbitals: r²SCAN, LDA, PBE0, ωB97M-V, Hartree–Fock, MP2 and CCSD(T) (1 atoms): 109 s on 16 vCPUs (AMD EPYC).", "all-electron r²SCAN single points without spin in PySCF, of the pair and its atoms (2 atoms): 117 s on 16 vCPUs (Intel Xeon)."]}